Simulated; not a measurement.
{"formula": "MgCdTe2", "space_group": "Pmc2_1", "property": "Pockels effect", "method": {"name": "r²SCAN perturbation theory for χ⁽²⁾, the Raman tensors and the Born charges, and r²SCAN+rVV10 finite displacements for the vibrations at Γ, in a clamped cell at 0 K and at low optical frequency", "program": "The DFT code, with our own scripts for combining those by Veithen, Gonze and Ghosez's formula", "known_error": "In our tests on ten bulk crystals with gaps over 1.5 eV in r²SCAN, a main entry was typically 16% from the measured one and 0.6 to 1.3 times it, but three or four times off against films of AlN and GaN, and other entries were rougher."}, "notes": ["r is in Voigt's notation, with x, y and z along a, b and c. Symmetry gives the entries that aren't listed, and all change sign in the inverted crystal.", "Each largest value is over all polarisations of the light and directions of the field. The field's sense, which isn't given, is the one that makes r positive, and its parts' signs follow that.", "A field E changes the refractive index n by −n³rE/2.", "The values leave out spin–orbit coupling.", "The remaining notes are on the crystal's structure and ground state.", "The gap in r²SCAN+rVV10 is typically 20 to 30% too narrow, by our tests.", "With spin–orbit coupling a gap in r²SCAN+rVV10 is usually too narrow, so it needn't be nearer the real one than the gap without."], "structure": {"cell": {"a": 4.588, "b": 7.908, "c": 7.498}, "sites": [["Mg", "2a", 0, 0.1665, 0], ["Cd", "2b", 0.5, 0.3332, 0.4986], ["Te", "2a", 0, 0.1639, 0.6283], ["Te", "2b", 0.5, 0.3293, 0.1211]], "relaxed_in": "r²SCAN+rVV10", "starting_structure": "a calculated one from the Alexandria database"}, "values": {"largest_r_pm_per_V": 3.83, "largest_n3r_pm_per_V": 56.7, "largest_n3r_over_the_permittivity_along_the_field_pm_per_V": 6.43, "of_the_largest_r": {"light_polarised": "along c", "field": "along c", "electrons_part_pm_per_V": 3.32, "ions_part_pm_per_V": 0.51, "clamped_permittivity_along_the_field": 8.82, "vibrations_that_give_most": [{"frequency_cm-1": 60, "part_pm_per_V": 0.65, "kinetic_energy": "61% on Te, 27% on Cd and 11% on Mg"}, {"frequency_cm-1": 146, "part_pm_per_V": -0.1, "kinetic_energy": "60% on Te and 39% on Cd"}]}, "r_pm_per_V": {"r33": 3.83, "r23": -1.96, "r51": -1.78, "r13": -1.73, "r42": -1.67}, "electrons_parts_pm_per_V": {"r33": 3.32, "r23": -1.51, "r51": -1.42, "r13": -1.43, "r42": -1.48}, "ions_parts_pm_per_V": {"r33": 0.51, "r23": -0.45, "r51": -0.36, "r13": -0.3, "r42": -0.2}, "refractive_indices_for_light_polarised": {"along a": 2.445, "along b": 2.431, "along c": 2.455}}, "ground_state": {"method": "r²SCAN+rVV10", "program": "dft", "energy_above_hull_meV_per_atom": 4, "magnetic_order": "none"}, "notes_on_the_results": {"notes": ["The electrons' response keeps r²SCAN's own gap, which is about 2.1 eV on its k-mesh, though a mesh can miss the band edges. The cell is clamped, as above its acoustic resonances, so the part that a piezoelectric strain adds is left out.", "The product n³r is largest for about the same light and field as r.", "The ratio of n³r to the clamped permittivity along the field is largest for about the same light and field as r."]}, "run_times": {"this_property": ["r²SCAN DFPT Raman tensors and χ⁽²⁾ with their ground state (8 atoms, 45 k-points, 588-point k-mesh for the density and further k-points of its own for the field's response): 6.3 min on 16 vCPUs (AMD EPYC).", "r²SCAN+rVV10 finite-difference Γ-point phonons with their ground state (8 atoms, 54 k-points): 47 s on 16 vCPUs (AMD EPYC).", "r²SCAN DFPT permittivity and Born charges with their ground state (8 atoms, 54 k-points, 128-point k-mesh for the density and further k-points of its own for the field's response): 57 s on 16 vCPUs (AMD EPYC).", "Together these used 2.2 vCPU-hours."]}}